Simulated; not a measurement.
{"formula": "CaO3", "space_group": "Aea2", "property": "lattice thermal conductivity", "of": {"temperature_K": 600}, "method": {"name": "the phonons' Boltzmann equation with three-phonon, four-phonon and isotope scattering, and wave-like tunnelling between branches, on forces from r²SCAN", "program": "The DFT code, phono3py 4.13 and FourPhonon 1.3, with our own scripts for the force constants", "known_error": "In our tests near 300 K, some in PBEsol, crystals that were too anharmonic for this method or had imaginary modes came out at 0.3 to 4 times the measured value."}, "notes": ["An element's sites are numbered in the order in which the structure lists them.", "Wavevectors q are in the reciprocal axes of the conventional cell.", "The remaining notes are on the crystal's structure and ground state.", "The gap in r²SCAN is typically 20 to 30% too narrow, by our tests."], "caution": "Some of these results are doubtful; see the notes after them.", "values": {"conductivity_W_per_m_K": null}, "structure": {"cell": {"a": 5.656, "b": 6.08, "c": 5.607}, "sites": [["Ca", "4a", 0, 0, 0], ["O", "4a", 0, 0, 0.468], ["O", "8b", 0.1319, 0.1465, 0.6217]], "relaxed_in": "r²SCAN", "starting_structure": "a calculated one from the Open Quantum Materials Database"}, "ground_state": {"method": "r²SCAN", "program": "dft", "energy_above_hull_meV_per_atom": 89, "magnetic_order": "none"}, "notes_on_the_results": {"notes": ["The conductivity isn't settled, since the calculation gives its phonons a mean width of 18.8% of their frequencies, counting none as over 100%, which is too wide for the method, whose limit is 8%. That width may be the method's error, since the crystal has stiff bonds, with phonons up to 926 cm⁻¹, and where such bonds swing, as in a molecular ion, this method can overstate four-phonon scattering. Without four-phonon scattering, whose calculated rates are unsure once they are so high, the mean width would be 4.0%. The fitted force constants give no imaginary phonon.", "The solution itself came to 1.54 W/(m K), as a mean over directions. That and the figures below may be far off, and count as no values. In our tests, crystals that were too anharmonic mostly came out at 0.4 to 0.9 times their measured conductivities, but CuI at 4 times. The force constants were fitted to the forces in 178 randomly displaced supercells, with Born charges found by perturbation theory with r²SCAN.", "By direction, the solution came to 1.56 W/(m K) along a, 1.66 along b and 1.39 along c.", "The heat capacity is 3.16 MJ/(m³ K). In displacements as large as classical thermal motion's, the cubic forces are 28% of the harmonic ones. The strongest bonds set that figure, which says little of a loosely held atom. Over all the modes, most of which carry little heat, the phonons' widths are on average 18.8% of their frequencies, and would be 4.0% without four-phonon scattering. Four-phonon collisions make 50% of the scattering of those that carry the heat.", "Half of the heat is carried by phonons below 74 cm⁻¹, and nine tenths below 253, in a spectrum that reaches 926 and whose widest gap runs from 588 to 762. Half is carried by free paths of over 2.7 nm, in modes that hold 1.3% of the heat capacity. Half is carried by phonons that are faster than 3.1 km/s, and half by those that live longer than 0.83 ps. These medians follow whichever modes still carry the heat, so more scattering can raise them.", "By frequency, in steps of 50 cm⁻¹ from zero, the shares of the heat are 29, 35, 8, 6, 11, 4 and 2%, with 5% above 350. By branch, counted from the lowest at each wavevector, the first 6 carry 23, 28, 18, 2, 2 and 4%, and the other 18 together 23%.", "These are the 8 modes with the largest shares of the heat on this mesh of 1,458 wavevectors, each with its number of equivalent wavevectors, its frequency, speed and lifetime, and their joint share: branch 2 at q = (0, 0, 1/9), ×2, 24 cm⁻¹, 3.5 km/s, 15 ps, 2.3%; branch 3 at q = (1/9, 0, 1/9), ×4, 58 cm⁻¹, 6.0 km/s, 3.1 ps, 2.3%; branch 3 at q = (0, 1/9, 1/9), ×4, 56 cm⁻¹, 6.0 km/s, 2.8 ps, 2.0%; branch 3 at q = (0, 1/9, 0), ×2, 39 cm⁻¹, 6.3 km/s, 4.5 ps, 1.9%; branch 3 at q = (1/9, 0, 0), ×2, 37 cm⁻¹, 5.5 km/s, 5.2 ps, 1.9%; branch 2 at q = (1/9, 1/9, 0), ×4, 30 cm⁻¹, 3.5 km/s, 7.3 ps, 1.8%; branch 1 at q = (0, 0, 1/9), ×2, 18 cm⁻¹, 2.8 km/s, 19 ps, 1.8%; branch 1 at q = (0, 1/9, 0), ×2, 19 cm⁻¹, 3.1 km/s, 17 ps, 1.8%. The modes nearest Γ also stand for the longer waves that the mesh misses, so their shares, and those of the lowest frequencies, depend on the mesh. The four-phonon rates are sampled at random, so the lifetime and share of a mode that is scattered mostly that way can be far off.", "It would be 106% higher without four-phonon scattering, the same with one isotope of each element, and the same by relaxation times, which treat every collision as resisting the flow. The rise without four-phonon scattering is more than those collisions' share suggests, partly since it rests on modes with little other scattering, which are sampled coarsely. Tunnelling between modes gives 40% of it, or 0.61 W/(m K), which is left out of the shares of the heat above. Our own correction for the longest sound waves, which phono3py's mesh samples poorly, gives 7% of the conductivity. In grains of 100 nm, whose walls scatter every phonon, it is 1.46 W/(m K), or 95% as much. Of the heat in those grains, tunnelling aside, half is carried below 81 cm⁻¹ and nine tenths below 274, and the lowest three branches carry 66%. With the bulk crystal's tunnelling, the conductivity within such a grain is 1.49 W/(m K) along a, 1.58 along b and 1.29 along c. Tunnelling isn't calculated again for the mean values without four-phonon scattering, with one isotope of each element and in grains, but is held at 0.61 W/(m K).", "By the fitted force constants, the lowest optical mode at Γ is 93 cm⁻¹, with 57% of its kinetic energy on O (34% on O2 and 23% on O1) and 43% on Ca; and the lowest mode of the waves that double the cell, at q = (1/2, 1/2, 1/2), is 77 cm⁻¹, with 62% of its kinetic energy on Ca and 38% on O (31% on O2).", "At 600 K its phonons are strongly damped. Heat then also shifts their frequencies, which is left out, and can change the value by a third or more. The widths and the four-phonon share may be too high, and the conductivity too low, since the crystal has stiff bonds, with phonons up to 926 cm⁻¹, and where such bonds swing, as in a molecular ion, this method can overstate four-phonon scattering.", "A separate calculation of its harmonic spectrum, by frozen waves, found no imaginary mode at its own wavevectors."]}, "run_times": {"this_property": ["Drawing of randomly displaced supercells: 2 s on 4 vCPUs (Intel Xeon).", "r²SCAN single point, 178 runs: from 5 s (24 atoms, 2×2×2 k-mesh) to 21 s (40 atoms, 12 k-points) on 4 vCPUs (AMD EPYC), summing to 34 min.", "r²SCAN single point, 4 runs (40 atoms): from 8 s (15 k-points) to 10 s (18 k-points) on 16 vCPUs (AMD EPYC), summing to 36 s.", "r²SCAN DFPT permittivity and Born charges with their ground state (8 atoms, 96 k-points, further k-points of its own for the field's response): 16 s on 4 vCPUs (AMD EPYC).", "phono3py and FourPhonon, phonon Boltzmann transport with three-phonon scattering and randomly sampled four-phonon processes, after a fit of force constants to given forces (8 atoms, 1,458 three-phonon q-points): 6.5 min on 16 vCPUs (Intel Xeon).", "Together these used 4.2 vCPU-hours."]}}